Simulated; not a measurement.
{"formula": "Ba2Ag3In", "space_group": "Cm", "property": "orbital make-up of the electronic states", "method": {"name": "r²SCAN, with Löwdin's projections of the states", "program": "our DFT code", "known_error": "In our tests on 61 crystals, our DFT code and VASP agreed within 0.05 eV on a centre and 1 point on a share nine times in ten, but another choice of orbitals often changes a share by 10 to 60% of itself, and typically moves a centre by 0.1 eV, or by 0.3 for an early metal's d and 0.7 for a metal's p."}, "notes": ["Our DFT code projects the states on free atoms' orbitals, made orthogonal by Löwdin's method, and our own script averages over energy, so counts and shares are approximate.", "A shell's centre is the mean energy of the middle 80% of its filled states, over all its element's atoms, and its marks are the means around their 10% and 90% points. Its count includes its share of the bonds, so a formally empty shell has one too.", "Energies are from the Fermi level, and states are counted down to −12 eV, or −17 for Ba 5p, In 5s and In 5p. A shell may have gaps between its marks, so its centre is a mean and needn't be a level. Weight in a distant band can pull a mark far out, and the centre too.", "Densities of states are of both spins, and are converged to about 5%, except beside narrow peaks and in dips. Those at the Fermi level are averaged over about 0.1 eV, so beside a steep edge they take in its tail.", "The rest of the states lies in shells that aren't named, such as most elements' outer s, or in no orbital, as between the atoms. Most metals' empty p shells aren't projected on, so their neighbours' counts and shares take in part of that weight.", "The empty d shell of Ba is projected on for the shares, and not for the counts.", "The d shell of Ba is wide enough to take in part of the neighbours' states, so its weight at the Fermi level can be too high.", "These states are calculated without spin–orbit coupling, which would split Ba 5p and In 5p."], "values": {"filled_shells": {"Ba 5p": {"electrons_per_atom": 6.0, "centre_eV": -14.06, "lower_mark_eV": -14.3, "upper_mark_eV": -13.9}, "Ag 4d": {"electrons_per_atom": 9.9, "centre_eV": -4.77, "lower_mark_eV": -5.3, "upper_mark_eV": -4.1}, "In 5s": {"electrons_per_atom": 1.6, "centre_eV": -5.31, "lower_mark_eV": -6.5, "upper_mark_eV": -2.0}, "In 5p": {"electrons_per_atom": 3.0, "centre_eV": -1.57, "lower_mark_eV": -5.6, "upper_mark_eV": -0.1}}, "states_at_the_fermi_level_per_eV_per_atom": 0.48, "mean_states_per_eV_per_atom_in_ranges_from_the_fermi_level": {"−1.5 to 0 eV": 0.43, "−0.3 to 0 eV": 0.7, "0 to 0.3 eV": 0.6, "0 to 1.5 eV": 0.61}, "shares_at_the_fermi_level_percent": {"Ba 5d": 39, "In 5p": 37, "Ag 4d": 3, "In 5s": 1, "the rest": 20}, "states_at_the_fermi_level_per_eV_per_atom_of_its_element": {"Ba 5d": 0.57, "Ag 4d": 0.03, "In 5s": 0.031, "In 5p": 1.07}}, "structure": {"cell": {"a": 11.461, "b": 5.07, "c": 8.25, "beta": 132.95}, "sites": [["Ba", "2a", 0, 0, 0], ["Ba", "2a", 0.1049, 0, 0.6018], ["Ag", "2a", 0.388, 0, 0.1962], ["Ag", "2a", 0.3904, 0, 0.5775], ["Ag", "2a", 0.7109, 0, 0.0289], ["In", "2a", 0.723, 0, 0.4015]], "relaxed_in": "r²SCAN", "starting_structure": "a calculated one from the Alexandria database"}, "ground_state": {"method": "r²SCAN", "program": "our DFT code", "energy_above_hull_meV_per_atom": 52, "magnetic_order": "none"}, "notes_on_the_results": {"notes": ["Within 1.5 eV of the Fermi level the density of states, per eV and atom and averaged over about 0.1 eV, is highest (0.87) at +1.20 eV. It stays above half of that from +0.58 to +1.43 eV. Within 1.5 eV of the Fermi level it is lowest (0.25) at −0.85 eV."]}, "run_times": {"this_property": ["Our DFT code, r²SCAN single point with density of states, 2 runs (6 atoms, 8×8×8 k-mesh, 15×15×15 k-mesh for the density of states): 83 s each on 16 vCPUs (AMD EPYC).", "Of these, the runs added for the analysis of the shells (methods run: r²SCAN) used 22 vCPU-minutes.", "Of these, the runs added for the analysis of the Fermi level (methods run: r²SCAN) used 22 vCPU-minutes.", "A calculation may also rest on runs that weren't added for it."]}}